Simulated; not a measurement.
{"formula": "CaCu2Si", "space_group": "P6_3/mmc", "property": "optical response and colour of a metal", "method": {"name": "r²SCAN", "program": "dft", "known_error": "In our tests on 21 metals, its reflectance near 633 nm missed the measured one by 4 percentage points in the median, but by 19 to 28 in copper, TiN and AuAl₂, and in an earlier test by 38 in VN."}, "notes": ["The spectrum is that of independent particles, without local fields or spin–orbit coupling. The free electrons' damping isn't calculated, but taken as 0.1 eV. The transitions between bands are smeared by 0.1 eV, and their lifetimes, which would smooth peaks and dips, are left out.", "A reflectance is a flat surface's at normal incidence, and the colour is that of its mirror reflection in daylight. They and ε are means over polarisations. The film is free-standing and has that mean ε, and the sunlight is AM1.5G. The sphere is far smaller than the wavelength, and a value for a range is a mean over photon energy.", "r²SCAN puts the filled d bands of Cu too high, so any transitions from them begin too low, in a true metal by some tenths of an eV.", "The lowest plasmon is taken as the first energy at which ε₁ rises through zero with an ε₂ under 2, or under 5 if that zero is sharp. The strongest peak of energy loss can lie far higher. Over 8 eV ε₁ often grazes zero, so the plasmon can be many eV wide, and another zero could have counted. Its energy hasn't been tested against measurement."], "structure": {"cell": {"a": 4.067, "c": 9.906}, "sites": [["Ca", "2c", "1/3", "2/3", 0.25], ["Cu", "4f", "1/3", "2/3", 0.544], ["Si", "2a", 0, 0, 0]], "relaxed_in": "r²SCAN", "starting_structure": "a calculated one from the Alexandria database"}, "values": {"unscreened_plasma_energy_of_free_electrons_eV": 5.52, "least_unscreened_plasma_energy_over_polarisations_eV": 3.47, "polarisation_of_plasmon_and_onset": "across c", "lowest_plasmon_eV": 13.15, "interband_onset_eV": null, "reflectance_percent": {"450 nm": 40, "550 nm": 52, "633 nm": 64, "650 nm": 65}, "permittivity_at_633_nm": {"ε1": -6.8, "ε2": 13}, "interband_ε2": {"0.5 eV": 16, "0.75 eV": 13, "1 eV": 8.0, "1.25 eV": 9.7, "1.5 eV": 16, "2 eV": 11, "3 eV": 8.3, "5 eV": 6.2}, "plasmonic_quality_−ε1/ε2_at_633_nm": 0.53, "colour_CIELAB": {"L*": 78, "a*": 6, "b*": 13, "C*": 14}, "sunlight_absorbed_by_an_opaque_piece_percent": 42, "daylight_through_a_10_nm_film_percent": 42, "width_of_hyperbolic_range_eV": 0.22, "absorption_of_a_small_sphere_in_water_um2_per_um3": {"400 to 700 nm": 27, "700 to 1350 nm": 5.3}, "mean_interband_ε2_from_800_to_2500_nm": 12}, "ground_state": {"method": "r²SCAN", "program": "dft", "energy_above_hull_meV_per_atom": 0, "magnetic_order": "none"}, "notes_on_the_results": {"notes": ["The free electrons' plasma energy is 5.52 eV (6.3 across c and 3.5 along c). The plasmon is given for light polarised across c, where the crystal conducts best. That polarisation's ε₁ first rises through zero at 3.73 eV, but with an ε₂ of 6.6 that is too damped to count as a plasmon. The lowest zero that is sharp, or has little loss, is the plasmon at 13.15 eV.", "Up to 8 eV, the mean ε₂ of the transitions between bands has local peaks of 15 at 1.6 eV and 8.0 at 4.4 eV. For light polarised across c, the ε₂ of the transitions between bands is already over 1 at 0.3 eV, the lowest energy that is looked at, so no onset is given. A clear window, in which it stays under 1 just above the plasmon, is looked for only where the plasmon lies under 5 eV.", "At 633 nm, by axis, ε is −9.2 + 9.0i across c and −2.0 + 21i along c. Depending on the polarisation, it reflects 67% across c and 56% along c, a contrast of 11 points.", "The absorption of a small sphere of it in water has no strong, clear peak between 0.5 and 5 eV, but rises to 74 μm² per μm³ by 5 eV. The sphere's plasmon needs ε₁ near −3.5 and a small ε₂.", "From 1.01 eV to 1.23 eV the crystal is hyperbolic: ε₁ is negative for one polarisation and positive for another, and in both larger in size than ε₂. The loss matters least at 1.17 eV, where ε is −18 + 12i across c and 8.7 + 6.0i along c. Its lower end is set by the positive ε₁, and just beyond it ε is 4.9 + 5.1i along c. Its upper end is set by the negative ε₁, and just beyond it ε is −13 + 13i across c."]}, "run_times": {"this_property": ["r²SCAN single point with independent-particle optics (8 atoms, 605 k-points, 53 empty bands): 16 min on 4 vCPUs (AMD EPYC)."]}}